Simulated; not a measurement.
{"material": "V₂B₃ on 3C-SiC(001)", "family": "contacts to silicon carbide", "design": {"semiconductor": "3C-SiC", "face": "(001)", "contact": "V2B3"}, "name": "V₂B₃ on 3C-SiC(001)", "semiconductor": "3C-SiC", "semiconductor_face": "(001)", "contact": "V2B3", "contact_structure": "relaxed from COD 1510956", "contact_space_group": "Cmcm", "spin": "none, so any magnetic order is left out", "terminating_element": null, "segregated_element": null, "method": "Periodic cells of alternating semiconductor and contact, each with two interfaces and its own orientation of the contact, which takes the strain. The learned potential PET-MAD chose each cell's endings and arrangement. Our DFT code then relaxed all but the semiconductor's middle in r²SCAN (PAW, 480 eV). A barrier joins r²SCAN's Fermi level to the bulk's HSE06 band edges through the electrostatic potential in that middle, with spin–orbit coupling in the valence edge. It and the interface energy are means of the cell's two interfaces. The interface energy is against the bulk semiconductor and the strained contact, whose strain energy is the learned potential's, at the chemical potentials given, which are in the middle of any range that is left free, and against the pure element for any added atoms. That with no reservoir has each cell at the potentials that favour it least, of those that the two crystals allow. A relaxation has settled once its forces are under 0.12 eV/Å and the next step promises under 0.03 eV, or once they are under 0.35 eV/Å and two steps have gained under 0.03 eV.", "check_against_measurements": {"summary": "This method failed its comparison with measurements on such contacts. Against 8 published barriers of cleanly laid or reacted contacts on bare 6H-SiC, it was 0.39 eV off (root mean square), and 0.18 eV too high on average. Seven more, on oxygen-covered 3C-SiC, were 0.71 eV too low. Over all 15, the difference between two contacts was 0.51 eV off, which is worse than the 0.41 eV of predicting none, and had the right sign in only 12 of 23 pairs that differ by 0.2 eV or more. Most compounds, and interface energies, are unchecked. The calculated gaps are 0.11 to 0.14 eV under the measured ones in Hara's thesis (Kyoto University). So these values are this method's, and aren't known to be a real contact's.", "properties": {}}, "notes": ["with one cell, the barrier is that of the arrangement found, and another search could give a different one", "every interface is clean and at 0 K; the search lets the outer 3 to 4 Å of each crystal mix, which for a reactive metal can take up most or all of the contact, as that may be only 11 Å thick", "the search is short and can miss the lowest arrangement, and the barriers have no image lowering or band bending", "the k-mesh is shifted to leave out the zone's centre, so states at a band's very edge aren't sampled; a negative barrier means that the Fermi level lies in the band, and its size is rough", "VASP supplied the band edges' small steps from the k-mesh to the true extrema, and the spin–orbit shift"], "caution": "Some of these results are doubtful; see the notes after them.", "electron_barrier_eV": -0.32, "hole_barrier_eV": 2.55, "hse06_band_gap_eV": 2.22, "interface_energy_J_per_m2": 2.56, "interface_energy_with_no_reservoir_J_per_m2": 2.86, "values_are": "means over the cells", "cells_without_a_result": 0, "barrier_standard_error_eV": 0.27, "barrier_standard_error_is": "from the 0.27 eV by which such a contact's cells usually scatter", "chemical_potentials_against_the_elements_eV": {"Si": -0.36, "C": -0.36, "V": -1.06, "B": -0.71}, "cells": [{"contact_face": "(010)", "contact_strains_percent": [3.7, 1.9], "area_angstrom2": 37.9, "formula": "C40B48Si36V32", "electron_barrier_eV": -0.32, "hole_barrier_eV": 2.55, "interface_energy_J_per_m2": 2.56, "k_mesh": [4, 4, 1], "largest_force_eV_per_angstrom": 0.099, "relaxation_settled": true, "thickest_mixed_layer_angstrom": 0.0, "contact_atoms": 80, "contact_atoms_over_3.6_angstrom_from_the_semiconductors": 52, "structure_from_the_learned_potential": {"lattice_angstrom": [[6.157, 0.0, 0.0], [0.0, 6.157, 0.0], [1.544, 3.059, 38.636]], "species": ["V", "V", "V", "V", "B", "B", "B", "B", "B", "B", "B", "B", "V", "V", "V", "V", "B", "B", "B", "B", "C", "C", "C", "C", "Si", "Si", "Si", "Si", "C", "C", "C", "C", "Si", "Si", "Si", "Si", "C", "C", "C", "C", "Si", "Si", "Si", "Si", "C", "C", "C", "C", "Si", "Si", "Si", "Si", "C", "C", "C", "C", "Si", "Si", "Si", "Si", "C", "C", "C", "C", "Si", "Si", "Si", "Si", "C", "C", "C", "C", "Si", "Si", "Si", "Si", "C", "C", "C", "C", "Si", "Si", "Si", "Si", "C", "C", "C", "C", "Si", "Si", "Si", "Si", "C", "C", "C", "C", "B", "B", "B", "B", "V", "V", "V", "V", "B", "B", "B", "B", "B", "B", "B", "B", "V", "V", "V", "V", "V", "V", "V", "V", "B", "B", "B", "B", "B", "B", "B", "B", "V", "V", "V", "V", "B", "B", "B", "B", "B", "B", "B", "B", "V", "V", "V", "V", "B", "B", "B", "B", "B", "B", "B", "B", "V", "V", "V", "V"], "cartesian_positions_angstrom": [[4.614, 0.014, -13.427], [1.536, 0.014, -13.427], [1.536, 3.092, -13.427], [4.614, 3.092, -13.427], [3.075, 4.632, -12.774], [6.153, 4.632, -12.774], [6.153, 1.553, -12.774], [3.075, 1.553, -12.774], [1.534, 1.552, -11.82], [4.613, 4.631, -11.82], [4.613, 1.552, -11.82], [1.534, 4.631, -11.82], [3.075, 0.016, -11.031], [6.153, 3.095, -11.031], [6.153, 0.016, -11.031], [3.075, 3.095, -11.031], [1.537, 1.549, -10.083], [1.537, 4.628, -10.083], [4.616, 1.549, -10.083], [4.616, 4.628, -10.083], [4.616, 6.162, -9.29], [1.537, 6.162, -9.29], [4.616, 3.084, -9.29], [1.537, 3.084, -9.29], [3.078, 6.163, -8.152], [3.078, 3.084, -8.152], [-0.001, 3.083, -8.151], [-0.001, 0.006, -8.152], [3.078, 1.544, -7.097], [-0.001, 4.622, -7.099], [-0.001, 1.544, -7.096], [3.077, 4.622, -7.098], [1.539, 1.541, -5.983], [4.617, 1.542, -5.983], [4.617, 4.62, -5.984], [1.538, 4.62, -5.984], [1.539, 0.001, -4.912], [1.539, 3.081, -4.912], [4.618, 0.001, -4.912], [4.618, 3.081, -4.912], [3.079, 3.079, -3.81], [3.079, 0.0, -3.81], [6.157, 3.079, -3.81], [6.157, 0.0, -3.81], [3.079, 4.618, -2.721], [3.079, 1.539, -2.721], [6.157, 4.618, -2.721], [6.157, 1.539, -2.721], [4.618, 1.539, -1.633], [4.618, 4.618, -1.633], [1.539, 1.539, -1.633], [1.539, 4.618, -1.633], [4.618, 3.079, -0.544], [4.618, 0.0, -0.544], [1.539, 3.079, -0.544], [1.539, 0.0, -0.544], [0.0, 0.0, 0.544], [0.0, 3.079, 0.544], [3.079, 0.0, 0.544], [3.079, 3.079, 0.544], [0.0, 1.539, 1.633], [0.0, 4.618, 1.633], [3.079, 1.539, 1.633], [3.079, 4.618, 1.633], [1.539, 4.618, 2.721], [1.539, 1.539, 2.721], [4.618, 4.618, 2.721], [4.618, 1.539, 2.721], [1.539, 0.0, 3.81], [1.539, 3.079, 3.81], [4.618, 0.0, 3.81], [4.618, 3.079, 3.81], [3.079, 3.077, 4.89], [3.079, -0.002, 4.89], [6.158, 3.077, 4.89], [6.158, -0.002, 4.89], [6.158, 4.616, 5.992], [-0.0, 1.537, 5.992], [3.079, 4.616, 5.992], [3.079, 1.537, 5.992], [1.541, 4.612, 7.064], [1.54, 1.534, 7.064], [4.618, 1.534, 7.065], [4.619, 4.613, 7.064], [1.54, -0.005, 8.176], [1.54, 3.073, 8.177], [4.619, 3.074, 8.177], [4.619, -0.006, 8.177], [0.002, 6.151, 9.229], [3.08, 3.072, 9.229], [6.159, 3.072, 9.229], [3.08, 6.151, 9.229], [6.158, 4.611, 10.371], [6.158, 1.533, 10.371], [3.079, 4.611, 10.371], [3.079, 1.533, 10.371], [1.539, 1.531, 11.167], [1.539, 4.609, 11.167], [4.617, 4.609, 11.167], [4.617, 1.531, 11.167], [6.156, 3.07, 12.121], [6.156, 6.148, 12.121], [3.077, 6.148, 12.121], [3.077, 3.07, 12.121], [1.539, 1.53, 12.9], [4.617, 4.608, 12.9], [1.539, 4.608, 12.9], [4.617, 1.53, 12.9], [6.157, 1.532, 13.846], [6.157, 4.61, 13.846], [3.078, 4.61, 13.846], [3.078, 1.532, 13.846], [1.539, 3.07, 14.485], [1.539, 6.149, 14.485], [4.618, 6.149, 14.485], [4.618, 3.07, 14.485], [-0.0, 1.532, 16.14], [-0.0, 4.61, 16.14], [3.078, 1.532, 16.14], [3.078, 4.61, 16.14], [1.539, 6.149, 16.784], [1.539, 3.071, 16.784], [4.618, 6.149, 16.784], [4.618, 3.071, 16.784], [-0.0, 6.149, 17.708], [-0.0, 3.071, 17.708], [3.078, 6.149, 17.708], [3.078, 3.071, 17.708], [1.539, 1.531, 18.573], [1.539, 4.61, 18.573], [4.617, 1.531, 18.573], [4.617, 4.61, 18.573], [-0.0, 6.149, 19.429], [-0.0, 3.07, 19.429], [3.078, 6.149, 19.429], [3.078, 3.07, 19.429], [1.54, 6.149, 20.271], [1.54, 3.071, 20.271], [4.618, 6.149, 20.271], [4.618, 3.071, 20.271], [0.001, 4.61, 21.128], [0.001, 1.532, 21.128], [3.079, 4.61, 21.128], [3.079, 1.532, 21.128], [1.54, 6.15, 21.993], [1.54, 3.071, 21.993], [4.618, 6.15, 21.993], [4.618, 3.071, 21.993], [0.001, 6.151, 22.915], [0.001, 3.073, 22.915], [3.08, 6.151, 22.915], [3.08, 3.073, 22.915], [1.542, 4.611, 23.566], [1.542, 1.533, 23.566], [4.62, 4.611, 23.566], [4.62, 1.533, 23.566]]}, "structure_relaxed_in_r2scan": {"lattice_angstrom": [[6.157, 0.0, 0.0], [0.0, 6.157, 0.0], [1.542, 3.064, 38.646]], "species": ["V", "V", "V", "V", "B", "B", "B", "B", "B", "B", "B", "B", "V", "V", "V", "V", "B", "B", "B", "B", "C", "C", "C", "C", "Si", "Si", "Si", "Si", "C", "C", "C", "C", "Si", "Si", "Si", "Si", "C", "C", "C", "C", "Si", "Si", "Si", "Si", "C", "C", "C", "C", "Si", "Si", "Si", "Si", "C", "C", "C", "C", "Si", "Si", "Si", "Si", "C", "C", "C", "C", "Si", "Si", "Si", "Si", "C", "C", "C", "C", "Si", "Si", "Si", "Si", "C", "C", "C", "C", "Si", "Si", "Si", "Si", "C", "C", "C", "C", "Si", "Si", "Si", "Si", "C", "C", "C", "C", "B", "B", "B", "B", "V", "V", "V", "V", "B", "B", "B", "B", "B", "B", "B", "B", "V", "V", "V", "V", "V", "V", "V", "V", "B", "B", "B", "B", "B", "B", "B", "B", "V", "V", "V", "V", "B", "B", "B", "B", "B", "B", "B", "B", "V", "V", "V", "V", "B", "B", "B", "B", "B", "B", "B", "B", "V", "V", "V", "V"], "cartesian_positions_angstrom": [[4.616, 0.007, -13.442], [1.537, 0.007, -13.442], [1.537, 3.086, -13.442], [4.616, 3.086, -13.442], [3.076, 4.625, -12.768], [6.155, 4.625, -12.768], [6.155, 1.546, -12.768], [3.076, 1.546, -12.768], [1.537, 1.546, -11.821], [4.616, 4.625, -11.821], [4.616, 1.546, -11.821], [1.537, 4.625, -11.821], [3.076, 0.007, -11.049], [6.155, 3.086, -11.049], [6.155, 0.007, -11.049], [3.076, 3.086, -11.049], [1.538, 1.546, -10.082], [1.538, 4.624, -10.082], [4.616, 1.546, -10.082], [4.616, 4.624, -10.082], [4.617, 6.161, -9.271], [1.538, 6.161, -9.271], [4.617, 3.083, -9.271], [1.538, 3.083, -9.271], [3.078, 6.16, -8.167], [3.078, 3.082, -8.167], [-0.001, 3.082, -8.167], [-0.001, 0.003, -8.167], [3.078, 1.543, -7.088], [-0.001, 4.621, -7.087], [-0.001, 1.543, -7.088], [3.078, 4.621, -7.088], [1.539, 1.541, -5.995], [4.617, 1.541, -5.995], [4.617, 4.62, -5.995], [1.539, 4.62, -5.995], [1.539, 0.002, -4.903], [1.539, 3.08, -4.903], [4.618, 0.002, -4.903], [4.618, 3.08, -4.903], [3.079, 3.079, -3.81], [3.079, 0.0, -3.81], [6.157, 3.079, -3.81], [6.157, 0.0, -3.81], [3.079, 4.618, -2.721], [3.079, 1.539, -2.721], [6.157, 4.618, -2.721], [6.157, 1.539, -2.721], [4.618, 1.539, -1.633], [4.618, 4.618, -1.633], [1.539, 1.539, -1.633], [1.539, 4.618, -1.633], [4.618, 3.079, -0.544], [4.618, 0.0, -0.544], [1.539, 3.079, -0.544], [1.539, 0.0, -0.544], [0.0, 0.0, 0.544], [0.0, 3.079, 0.544], [3.079, 0.0, 0.544], [3.079, 3.079, 0.544], [0.0, 1.539, 1.633], [0.0, 4.618, 1.633], [3.079, 1.539, 1.633], [3.079, 4.618, 1.633], [1.539, 4.618, 2.721], [1.539, 1.539, 2.721], [4.618, 4.618, 2.721], [4.618, 1.539, 2.721], [1.539, 0.0, 3.81], [1.539, 3.079, 3.81], [4.618, 0.0, 3.81], [4.618, 3.079, 3.81], [3.079, 3.077, 4.9], [3.078, -0.001, 4.9], [6.157, 3.077, 4.9], [6.157, -0.001, 4.9], [6.157, 4.616, 5.994], [0.001, 1.537, 5.995], [3.078, 4.616, 5.995], [3.079, 1.537, 5.995], [1.539, 4.616, 7.084], [1.54, 1.537, 7.085], [4.618, 1.537, 7.085], [4.618, 4.615, 7.085], [1.54, -0.003, 8.18], [1.539, 3.076, 8.179], [4.618, 3.076, 8.179], [4.618, -0.003, 8.179], [-0.0, 6.154, 9.256], [3.079, 3.075, 9.256], [6.157, 3.075, 9.256], [3.079, 6.154, 9.256], [6.158, 4.614, 10.359], [6.158, 1.535, 10.359], [3.079, 4.614, 10.359], [3.079, 1.535, 10.359], [1.539, 1.534, 11.161], [1.539, 4.613, 11.161], [4.618, 4.613, 11.161], [4.618, 1.534, 11.161], [6.157, 3.073, 12.119], [6.157, 6.151, 12.119], [3.078, 6.151, 12.119], [3.078, 3.073, 12.119], [1.539, 1.533, 12.894], [4.618, 4.612, 12.894], [1.539, 4.612, 12.894], [4.618, 1.533, 12.894], [6.157, 1.533, 13.858], [6.157, 4.612, 13.858], [3.079, 4.612, 13.858], [3.079, 1.533, 13.858], [1.539, 3.072, 14.472], [1.539, 6.151, 14.472], [4.618, 6.151, 14.472], [4.618, 3.072, 14.472], [0.0, 1.533, 16.134], [0.0, 4.611, 16.134], [3.079, 1.533, 16.134], [3.079, 4.611, 16.134], [1.539, 6.15, 16.773], [1.539, 3.072, 16.773], [4.618, 6.15, 16.773], [4.618, 3.072, 16.773], [0.0, 6.15, 17.704], [0.0, 3.072, 17.704], [3.079, 6.15, 17.704], [3.079, 3.072, 17.704], [1.539, 1.532, 18.578], [1.539, 4.611, 18.578], [4.618, 1.532, 18.578], [4.618, 4.611, 18.578], [0.0, 6.15, 19.426], [0.0, 3.072, 19.426], [3.079, 6.15, 19.426], [3.079, 3.072, 19.426], [1.539, 6.15, 20.275], [1.539, 3.072, 20.275], [4.618, 6.15, 20.275], [4.618, 3.072, 20.275], [0.0, 4.611, 21.125], [0.0, 1.532, 21.125], [3.079, 4.611, 21.125], [3.079, 1.532, 21.125], [1.54, 6.15, 21.996], [1.54, 3.072, 21.996], [4.618, 6.15, 21.996], [4.618, 3.072, 21.996], [0.0, 6.15, 22.927], [0.0, 3.072, 22.927], [3.079, 6.15, 22.927], [3.079, 3.072, 22.927], [1.54, 4.611, 23.574], [1.54, 1.532, 23.574], [4.618, 4.611, 23.574], [4.618, 1.532, 23.574]]}}], "notes_on_the_results": {"notes": ["at electron barriers under 0.02 eV the Fermi level is inside r²SCAN's own conduction band, whose electrons may hold the barrier up", "the search could add or remove atoms at the chemical potentials given, as if from a reservoir, and the interface energy includes what that gained; had the two crystals been their only source, with pure elements left over, the same cells would give 2.86 J/m², or less if those elements reacted in turn"]}, "run_times": ["structure search with the learned potential PET-MAD, 2 runs (156 to 191 atoms): 647 to 881 s each on 16 vCPUs (AMD EPYC, Intel Xeon).", "r²SCAN relaxation in our DFT code (156 atoms): 68 s on 16 vCPUs (Intel Xeon).", "r²SCAN single point in our DFT code (156 atoms): 415 s on 16 vCPUs (Intel Xeon)."]}